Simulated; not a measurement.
{"formula": "RbMgAsO4·6H2O", "space_group": "Pmn2_1", "property": "second-order optical susceptibility", "method": {"name": "r²SCAN perturbation theory to third order, for the electrons at low frequency with the ions held, on the structure from r²SCAN+rVV10", "program": "The DFT code, with our own scripts for the figures over directions", "known_error": "In our tests on 17 crystals with gaps over 1.5 eV in r²SCAN, a main entry was typically 15% from the one measured with infrared light and at worst 3 times it, in NaNO₂, and small entries were far rougher."}, "notes": ["The response has local fields but no excitons, and keeps r²SCAN's own gap, which is about 5.1 eV on its k-mesh, though a mesh can miss the band edges.", "d is half of χ⁽²⁾, in Voigt's notation with x, y and z along a, b and c. Symmetry, and Kleinman's at low frequency, gives the entries that aren't listed, and all change sign in the inverted crystal.", "A powder's d is Kurtz and Perry's root mean square over orientations, which ignores phase matching. The largest d is a size, without its sign.", "Miller's ratio is the powder's d over the cube of the mean linear susceptibility.", "The groups that contain hydrogen are held in one orientation here. In a real crystal such groups often turn or are disordered, which can average their share of the effect away.", "The remaining notes are on the crystal's structure and ground state.", "The gap in r²SCAN+rVV10 is typically 20 to 30% too narrow, by our tests."], "caution": "Some of these results are doubtful; see the notes after them.", "values": {"powder_d_pm_per_V": 0.45, "largest_d_with_pump_and_harmonic_polarised_alike_pm_per_V": 0.71, "light_polarised_for_that_d": "along c", "d_pm_per_V": {"d33": 0.71, "d32": -0.51, "d31": -0.38}, "refractive_indices_for_light_polarised": {"along a": 1.526, "along b": 1.527, "along c": 1.527}, "miller_ratio_pm_per_V": 0.192}, "structure": {"cell": {"a": 6.858, "b": 6.162, "c": 11.398}, "sites": [["Rb", "2a", 0, 0.1627, 0.01], ["Mg", "2a", 0, 0.1069, 0.3526], ["H", "2a", 0, 0.6564, 0.3855], ["H", "2a", 0, 0.7729, 0.5117], ["H", "4b", 0.1153, 0.4863, 0.235], ["H", "4b", 0.1776, 0.6998, 0.9221], ["H", "4b", 0.1773, 0.9076, 0.7052], ["H", "4b", 0.204, 0.2805, 0.5396], ["H", "4b", 0.2409, 0.8541, 0.2194], ["As", "2a", 0, 0.5219, 0.7174], ["O", "2a", 0, 0.4213, 0.2757], ["O", "2a", 0, 0.5493, 0.8642], ["O", "2a", 0, 0.7701, 0.6523], ["O", "2a", 0, 0.7968, 0.4249], ["O", "4b", 0.2037, 0.3916, 0.6723], ["O", "4b", 0.2092, 0.0081, 0.2355], ["O", "4b", 0.2233, 0.2087, 0.4626]], "relaxed_in": "r²SCAN+rVV10", "starting_structure": "a calculated one from the Materials Project"}, "ground_state": {"method": "r²SCAN+rVV10", "program": "dft", "energy_above_hull_meV_per_atom": 0, "magnetic_order": "none"}, "notes_on_the_results": {"notes": ["A polar vibration, at 12 cm⁻¹, is too near zero to tell whether the crystal would distort."]}, "run_times": {"this_property": ["r²SCAN DFPT Raman tensors and χ⁽²⁾ with their ground state (50 atoms, 18 k-points, further k-points of its own for the field's response): 1.8 min on 16 vCPUs (Intel Xeon)."]}}